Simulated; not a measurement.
{"formula": "Zr2PdSb3", "space_group": "P-4m2", "property": "surface energy and work function", "of": {"face": "(1 0 1)", "terminations": ["Sb, with Pd at 0.43 Å beneath it as cut", "Sb, with Sb at 0.43 Å and Zr at 1.28 Å beneath it as cut"]}, "method": {"name": "r²SCAN on a slab", "program": "dft", "known_error": "In our r²SCAN tests, work functions were 0.2 eV too low on average and up to 0.7 (37 faces of 16 crystals), and five elements' mean surface energies within 21% of measurement; compounds' are untested."}, "notes": ["The surface stress is rough: in our test on one face of a metal, it went from 0.8 to 1.9 N/m with the mesh and the thickness.", "The cut breaks 13.3 Zr–Sb (2.97 to 3.01 Å), 5.3 Pd–Sb (2.79 Å) and 2.7 Zr–Pd (3.01 Å) bonds per nm², for the two new faces together.", "The slab's two sides differ, so its energy and stress are their means, and any pair of numbers is in the order of the terminations.", "The slab is bare and stoichiometric. A learned potential (PET-OMat) chose its cut and starting positions, from which r²SCAN relaxed it, with its middle held. A reconstruction may have been missed, and no other thickness was tried.", "The values leave out spin–orbit coupling."], "structure": {"cell": {"a": 3.949, "c": 8.665}, "sites": [["Zr", "2g", 0, 0.5, 0.2622], ["Pd", "1a", 0, 0, 0], ["Sb", "1b", 0.5, 0.5, 0], ["Sb", "2g", 0, 0.5, 0.6196]], "relaxed_in": "r²SCAN", "starting_structure": "a calculated one from the Materials Project", "slab": {"atoms": 24, "thickness_A": 14.4, "surface_cell": {"a": 3.95, "b": 9.52, "gamma": 90.0}}}, "values": {"mean_surface_energy_J_per_m2": 1.18, "work_function_eV": [4.38, 4.69], "mean_tensile_surface_stress_averaged_over_directions_N_per_m": 1.3, "outer_atoms_move_out_from_slab_middle_A": [{"Sb": -0.14}, {"Sb": -0.2}]}, "ground_state": {"method": "r²SCAN", "program": "dft", "energy_above_hull_meV_per_atom": 87, "magnetic_order": "none"}, "notes_on_the_results": {"notes": ["Another cut of this face gives 1.15 J/m², as the mean of its two sides."]}, "run_times": {"this_property": ["The learned potential PET-OMat, first guess at the structure, which DFT may not use (6 atoms): 9 s on 4 vCPUs (AMD EPYC).", "The learned potential PET-OMat, screening and relaxations of candidate slabs, 3 runs (at most 112 atoms): from 60 s (1 face) to 3.5 min (12 faces) on 16 vCPUs (AMD EPYC), summing to 5.6 min.", "r²SCAN relaxation in a fixed cell, 5 runs (cell with vacuum): from 15 s (12 atoms, 100 k-points, 4 steps) to 2.0 min (48 atoms, 30 k-points, 5 steps) on 16 vCPUs (AMD EPYC), summing to 6.2 min.", "r²SCAN single point, 4 runs: from 45 s (6 atoms, 1,568 k-points) to 76 s (6 atoms, 1,596 k-points) on 4 vCPUs (AMD EPYC), summing to 3.7 min.", "r²SCAN single point, 6 runs: from 33 s (12 atoms, 798 k-points) to 2.1 min (48 atoms, 56 k-points, cell with vacuum) on 16 vCPUs (AMD EPYC), summing to 6.8 min.", "Together these used 5.2 vCPU-hours.", "These runs were for 5 cuts of its faces together."]}}